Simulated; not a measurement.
{"material": "amorphous Sb₄₁Te₃₁Se₂₈", "family": "selector and phase-change alloys", "design": {"base": "Sb", "second": "Te", "second_percent": 31, "third": "Se", "third_percent": 28, "fourth": null, "fourth_percent": 0}, "nominal_atomic_percent": {"Sb": 41.0, "Se": 28.0, "Te": 31.0}, "method": "A learned potential (a NEP) cooled 6 melts of about 100 atoms (starting temperature 1200 K) at 0.7 to 6.3 K/ps, under 0.3 GPa, and another, PET-MAD, annealed them. r²SCAN+rVV10 then relaxed each glass's atoms and volume at 0 K. The melts were cooled under a load, which was chosen to bring six trial glasses near their measured densities. So fast a quench leaves more disorder than a real glass has, and the composition may really crystallise or unmix. VASP then calculated the cells in r²SCAN+rVV10 at one k-point, without spin. A cell counts as relaxed if no force is over 0.15 eV/Å. A learned potential proposes how the ions follow a strain or a field, and directions in which it slides are pinned. That can leave one cell's modulus a fifth too high. The moduli are Voigt's averages, an upper bound. Neighbours are counted within 0.4 Å of the sum of their covalent radii but not across four-membered rings, and their means are over the atoms. The mean bond length averages each kind of bond's median. The formation energy is from the elements' crystals and molecules, whose runs had their own cutoff and k-meshes, with no correction. The electrons' responses are plain r²SCAN's. The spectrum is of independent electrons on a finer mesh, with the empty bands raised by HSE06's shift. Tauc's line is fitted where α is 100,000 to 400,000 per cm. The index is at 1550 nm, from that spectrum alone. The index leaves out the defects' absorption, below the Tauc gap or under 0.25 eV in r²SCAN. A nearly gapless cell's index can be a fifth from the others'.", "check_against_measurements": {"summary": "Against measurements on chalcogenide films and glasses, this method's mean error, and its root-mean-square error in a change, were: density 3% low and 4% (32 cases, and 1 with no value); Young's modulus 14% low and 20% (32 cases); index 7% high and 11% (18 cases); dielectric constant κ 4% high and 24% (8 cases, and 2 with no value); Tauc gap 22% low and 29% (27 cases). Over amorphous materials of all sorts, they were 1% high and 2% for 50 bond lengths, and 1% high and 13% for 53 coordination numbers. Between like materials the Tauc gap did no better than predicting no change. There were too few cases to judge dielectric constant κ. No formation energy or thermal conductivity was compared.", "properties": {"density": {"bar": "met", "least_change_taken_as_resolved": "10%"}, "Young's modulus": {"bar": "missed, with an error in a change of 20%, against a bar of 13% and 44% for predicting no change", "least_change_taken_as_resolved": "22%"}, "refractive index": {"bar": "missed, with an error in a change of 11%, against a bar of 3.5% and 22% for predicting no change", "least_change_taken_as_resolved": "13%"}, "mean bond length": {"bar": "missed, with an error in a change of 2.7% among films, against a bar of 2% and 22% for predicting no change", "least_change_taken_as_resolved": "4%"}, "mean coordination number": {"bar": "missed, with an error in a change of 13% (15% among films), against a bar of 10% and 69% for predicting no change", "least_change_taken_as_resolved": "17%"}}, "failed": {"Tauc gap, between like materials": "an error in a change of 29%, against a bar of 9% and 24% for predicting no change"}}, "remarks": ["Tauc's line is fitted to the cells' mean r²SCAN spectrum of independent electrons, raised by that much, where α is 100,000 to 400,000 cm⁻¹."], "density_g_per_cm3": {"mean": 5.615, "standard_error": 0.026, "cells": 6}, "youngs_modulus_gpa": {"mean": 22.373, "standard_error": 1.047, "cells": 6}, "refractive_index": {"mean": 4.371, "standard_error": 0.081, "cells": 4}, "static_dielectric_constant": {"mean": 43.773, "standard_error": 3.632, "cells": 3}, "tauc_gap_ev": {"mean": 0.873, "standard_error": 0.012, "cells": 4}, "mean_coordination": {"mean": 2.657, "standard_error": 0.035, "cells": 6}, "mean_bond_length_angstrom": {"mean": 2.788, "standard_error": 0.008, "cells": 6}, "formation_energy_ev_per_atom": {"mean": -0.092, "standard_error": 0.002, "cells": 6}, "reuss_lower_bound_on_youngs_modulus_gpa": 19.337, "neighbours": {"Sb": {"Sb": {"number": 0.203, "median_distance_angstrom": 2.966}, "Se": {"number": 1.463, "median_distance_angstrom": 2.654}, "Te": {"number": 1.63, "median_distance_angstrom": 2.896}}, "Se": {"Sb": {"number": 2.143, "median_distance_angstrom": 2.654}}, "Te": {"Sb": {"number": 2.156, "median_distance_angstrom": 2.896}, "Te": {"number": 0.097, "median_distance_angstrom": 2.834}}}, "spectrum": {"note": "Near and below the gap it includes the defect states that so fast a quench leaves.", "photon_energy_ev": [0.4, 0.9, 1.4, 1.9, 2.4, 2.9, 3.4, 3.9], "epsilon_2": [7.198, 1.915, 7.861, 16.158, 20.263, 20.161, 17.214, 14.009]}, "notes_on_the_results": {"remarks": ["3 of the 6 melts showed Bragg peaks at first, and ended amorphous only when cooled again, faster.", "Cell 1 gave no response to a field. Its gap in r²SCAN is under 0.25 eV, which is too narrow for a finite field.", "HSE06's highest filled and lowest empty levels at Γ, which may be a defect's, lie 0.56, 0.98, 0.95, 1.11 eV apart in the cells. It puts the six levels on each side of the gap 0.29 eV further apart, on average, than r²SCAN does.", "The cells' own indices are 4.504, 4.127, 4.436, 4.408, and those cells' mean density is 5.616 g/cm³."]}, "run_times": ["melt and quench on a learned NEP in LAMMPS, and an anneal on PET-MAD-S 1.6, 6 runs (97 to 103 atoms): 877 to 1,385 s each on 4 vCPUs (AMD EPYC).", "r²SCAN+rVV10 relaxation in VASP, 6 runs (97 to 103 atoms): 539 to 1,399 s each on 16 vCPUs (AMD EPYC, Intel Xeon).", "r²SCAN response to a field in VASP, with no result: 105 s on 16 vCPUs (AMD EPYC).", "r²SCAN+rVV10 elastic constants in VASP, 6 runs (97 to 103 atoms): 888 to 1,468 s each on 16 vCPUs (AMD EPYC, Intel Xeon).", "HSE06 levels in VASP, 4 runs (97 to 103 atoms): 158 to 330 s each on 16 vCPUs (AMD EPYC, Intel Xeon).", "r²SCAN optical spectrum in VASP, 4 runs (97 to 103 atoms): 359 to 871 s each on 16 vCPUs (AMD EPYC, Intel Xeon).", "r²SCAN response to a field in VASP, 3 runs (97 to 103 atoms): 1,513 to 6,926 s each on 16 vCPUs (AMD EPYC, Intel Xeon).", "r²SCAN+rVV10 force constants in VASP, 3 runs (97 to 103 atoms): 563 to 1,075 s each on 16 vCPUs (AMD EPYC, Intel Xeon)."]}